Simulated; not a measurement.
{"formula": "SiAs4Se8", "space_group": "F-43m", "property": "spin–orbit splittings at the band edges", "method": {"name": "r²SCAN with spin–orbit coupling", "program": "dft", "known_error": "In our tests on 11 semiconductors with no atom heavier than tellurium, r²SCAN's split-off energies were typically 5% under the measured ones (in Carrier and Wei, arXiv:cond-mat/0403409), while its gaps are usually too narrow, and its spin splittings have had only one test against measurement (Sakano et al., arXiv:1205.3005)."}, "notes": ["The bands, and so the gap, were made self-consistent with spin–orbit coupling, with no atom moved.", "Coordinates of k are in the reciprocal axes of the conventional cell."], "caution": "The crystal's structure or ground state is in some doubt; see the notes after the results.", "structure": {"cell": {"a": 10.911}, "sites": [["Si", "4a", 0, 0, 0], ["As", "16e", 0.3853, 0.3853, 0.3853], ["Se", "16e", 0.1207, 0.1207, 0.1207], ["Se", "16e", 0.6193, 0.6193, 0.6193]], "relaxed_in": "r²SCAN+rVV10", "starting_structure": "a calculated one from the Open Quantum Materials Database"}, "values": {"r²SCAN_gap_without_the_coupling_eV": 0.71, "r²SCAN_gap_with_the_coupling_eV": 0.67, "valence_top_at": "near k = (1, 0.02, 0)", "conduction_bottom_at": "L", "valence_spin_splitting_meV": 2, "valence_spin_splitting_coefficient_α_eV_Å": 0.09, "conduction_spin_splitting_meV": 0, "conduction_spin_splitting_coefficient_α_eV_Å": 0.05}, "ground_state": {"method": "r²SCAN+rVV10", "program": "dft", "energy_above_hull_meV_per_atom": 49, "magnetic_order": "none"}, "notes_on_the_results": {"notes": ["Without the coupling, neither edge is a threefold level that lies clear of the other bands, so no split-off energy is given.", "Spins at the valence edge: the band's two branches lie 2.1 meV apart. The edge lies 0.012 Å⁻¹ from X, where time reversal makes them meet, and under 1 meV higher than the band there. Near X they part by 2αk, with a linear coefficient α of 0.09 eV Å across [1 0 0] and next to nothing along it. The two branches carry next to no spin.", "Spins at the conduction edge: the band's two branches lie within 1 meV of each other. Near L they part by 2αk, with a linear coefficient α of 0.05 eV Å across [1 1 1] and next to nothing along it. The spins circle round the point at right angles to k, in Rashba's pattern. Their component along any one axis makes up at most 50% of their squared length, with each direction of k weighted by its splitting squared. The points that are equivalent to it, or nearly, have other axes, and over them all the share is 33%.", "The remaining notes are on the crystal's structure and ground state.", "At its size, the gap in r²SCAN+rVV10 is typically 20 to 40% too narrow, by our tests, and can be under half the real one."]}, "run_times": {"this_property": ["r²SCAN single point, 2 runs (13 atoms): 5 s (3×3×3 k-mesh) and 8 s (5×5×5 k-mesh) on 4 vCPUs.", "r²SCAN single point with band energies, 2 runs (13 atoms, 4×4×4 k-mesh): 17 s (bands at 21 k-points) and 23 s (bands at 34 k-points) on 4 vCPUs (AMD EPYC).", "r²SCAN+SOC single point with band energies (13 atoms, 4×4×4 k-mesh, with a search for the band edges): 5.4 min on 16 vCPUs (Intel Xeon).", "Together these used 90 vCPU-minutes."]}}